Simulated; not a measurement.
{"formula": "Sb16Se21S3", "space_group": "P-1", "property": "vacancy", "of": {"defect": "Se vacancy", "site": ["Se", "2i", 0.1381, 0.4453, 0.7101], "charge": 0}, "method": {"name": "r²SCAN+rVV10 supercell, relaxed in a fixed cell", "program": "dft", "known_error": "In 25 pure metals the vacancy's energy was 0.3 eV from the measured one on average and up to 1.1 eV off, and five vacancies other than O's in compounds with a gap were 0.2 to 1.1 eV too low; no alloy or metallic compound was checked, and of magnetic compounds only two oxides, whose O vacancies were 0.3 and 0.9 eV too high."}, "notes": ["It is in a supercell of 80 atoms that repeats every 14.0 Å.", "In the compound the chemical potential of Se is at most its element's, and wherever it is lower, the vacancy costs less by as much.", "Only the neutral defect was calculated, though in a crystal with a gap a charged one may cost less.", "An element's sites are numbered in the order in which the structure lists them.", "The values leave out spin–orbit coupling.", "The remaining notes are on the crystal's structure and ground state.", "Without spin–orbit coupling, a narrow gap in r²SCAN+rVV10 of a compound of Sb, Te, Hg or Tl can be too wide as well as too narrow."], "structure": {"cell": {"a": 14.046, "b": 14.048, "c": 14.379, "alpha": 108.29, "beta": 108.12, "gamma": 111.15}, "sites": [["Sb", "2i", 0.0374, 0.3669, 0.0291], ["Sb", "2i", 0.1047, 0.6399, 0.361], ["Sb", "2i", 0.1174, 0.1548, 0.1432], ["Sb", "2i", 0.1166, 0.2883, 0.5305], ["Sb", "2i", 0.1318, 0.0984, 0.8561], ["Sb", "2i", 0.1358, 0.9582, 0.4696], ["Sb", "2i", 0.155, 0.6147, 0.6472], ["Sb", "2i", 0.2123, 0.8844, 0.9696], ["Sb", "2i", 0.2896, 0.6173, 0.032], ["Sb", "2i", 0.3429, 0.8817, 0.358], ["Sb", "2i", 0.3628, 0.3984, 0.1414], ["Sb", "2i", 0.3682, 0.5397, 0.5307], ["Sb", "2i", 0.3833, 0.2131, 0.4689], ["Sb", "2i", 0.3842, 0.3445, 0.8531], ["Sb", "2i", 0.4035, 0.8698, 0.6456], ["Sb", "2i", 0.4604, 0.133, 0.97], ["Se", "2i", 0.0305, 0.9, 0.054], ["Se", "2i", 0.053, 0.8621, 0.7908], ["Se", "2i", 0.0972, 0.1549, 0.6286], ["Se", "2i", 0.0987, 0.6536, 0.8735], ["Se", "2i", 0.1016, 0.4743, 0.447], ["Se", "2i", 0.1381, 0.4453, 0.7101], ["Se", "2i", 0.148, 0.7811, 0.5556], ["Se", "2i", 0.1538, 0.0962, 0.3726], ["Se", "2i", 0.1534, 0.6006, 0.1298], ["Se", "2i", 0.1952, 0.3899, 0.2097], ["Se", "2i", 0.2206, 0.3514, 0.9453], ["Se", "2i", 0.3025, 0.1098, 0.7896], ["Se", "2i", 0.3459, 0.8998, 0.871], ["Se", "2i", 0.3509, 0.4056, 0.6268], ["Se", "2i", 0.3623, 0.0532, 0.2909], ["Se", "2i", 0.3904, 0.6977, 0.7104], ["Se", "2i", 0.3989, 0.3458, 0.369], ["Se", "2i", 0.4028, 0.0328, 0.5559], ["Se", "2i", 0.4059, 0.8506, 0.1272], ["Se", "2i", 0.4451, 0.638, 0.2116], ["Se", "2i", 0.4721, 0.6016, 0.9486], ["S", "2i", 0.1203, 0.8086, 0.3025], ["S", "2i", 0.2683, 0.1525, 0.0448], ["S", "2i", 0.3462, 0.7323, 0.4548]], "relaxed_in": "r²SCAN+rVV10", "starting_structure": "an ordered model of a disordered alloy, made by putting other elements into a structure from the Materials Project or the Crystallography Open Database and relaxing it with the learned potential PET-OMat"}, "values": {"formation_energy_with_its_atom_put_in_its_element_eV": 1.53, "the_same_with_no_atom_moved_eV": 2.2, "element_as": "trigonal Se (space group P3_121)", "change_of_net_moment_muB": 0.0}, "ground_state": {"method": "r²SCAN+rVV10", "program": "dft", "energy_above_hull_meV_per_atom": 2, "magnetic_order": "none"}, "notes_on_the_results": {"notes": ["Of the sites that DFT relaxed, the cheapest is Se6.", "Relaxing moves the nearest atoms: 3 Sb by between 0.59 Å inwards and 0.29 Å outwards. The only distance that shortens by 0.4 Å or more, to under 3.6 Å, is Sb–Sb, from 4.12 to 3.07 Å.", "The crystal's gap in r²SCAN+rVV10 is 1.16 eV, and the vacancy leaves no level deep in it, and no free electrons or holes. Its filled levels lie in the valence band or near it, so any electrons that it frees lie that low, which doesn't rule out a deep donor.", "A learned potential (PET-OMat) gave DFT its first guesses. It also pushed the atoms around this vacancy to look for other minima, and the lowest that it reached in that way led DFT to a higher form. From the undistorted crystal, DFT reached the same energy. Also relaxed: Se15 from its first guess, 0.02 eV higher (its largest move is Sb's 0.78 Å and its shortest new contact is Sb–Sb at 3.07 Å); Se20, 0.03 eV higher (its largest move is Sb's 0.73 Å and its shortest new contact is Sb–Sb at 3.06 Å); Se16, 0.04 eV higher (its largest move is Sb's 0.76 Å and its shortest new contact is Sb–Sb at 3.06 Å); Se10, 0.05 eV higher; Se2 from its first guess, 0.05 eV higher; Se2 from a pushed guess, 0.07 eV higher; Se12, 0.07 eV higher; Se11, 0.08 eV higher; Se15 from a pushed guess, 0.09 eV higher; Se7, 0.10 eV higher; Se1, 0.10 eV higher; Se6 from a pushed guess, 0.10 eV higher; and 12 more."]}, "run_times": {"this_property": ["The learned potential PET-OMat, relaxations of a supercell with a vacancy (79 atoms, 21 defect positions): 3.2 min on 16 vCPUs (Intel Xeon).", "r²SCAN+rVV10 relaxation in a fixed cell, 54 runs (8 k-points): from 2.1 min (79 atoms, 6 steps) to 14 min (79 atoms, 16 steps) on 16 vCPUs, summing to 3.5 h.", "r²SCAN+rVV10 single point, 144 runs (8 k-points): from 59 s (79 atoms) to 4.2 min (79 atoms, spin-polarised) on 16 vCPUs (AMD EPYC), summing to 5.1 h.", "Together these used 138 vCPU-hours.", "Its runs, timed or not, include those on the perfect crystal, but not any shared ones behind its element's energy."]}}